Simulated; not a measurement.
{"fragment": "H", "formula": "H", "covered_by": "(Cp)*, 3 in the cell, or 1.9 a nm²", "abbreviations": {"Cp": "cyclopentadienyl, C5H5"}, "face": "Ir(111)", "about": "Part of a network of reactions for the thermal atomic layer deposition of Ir on itself. The slab was cut from the crystal at rev-vdW-DF2's lattice (a = 3.859 Å), and is 11.1 Å thick, with its lowest 67% of atoms held. In rev-vdW-DF2's tests of this slab with Cl, CO and an adatom, a finer k-mesh than the energies' moved an energy of adsorption by up to 0.02 eV (1.0%), a wider cell (where the site was the same) by 0.05 eV (2.3%), and more held layers by 0.06 eV (2.9%), where the percentages are of those energies' mean size.", "method": "Plane-wave PAW DFT in our DFT code. rev-vdW-DF2 made the structures and vibrations, from starts that learned potentials proposed, and r²SCAN+rVV10, optB88-vdW and RPBE are single points on those structures. optB88-vdW is close kin to rev-vdW-DF2, so their agreement shows little. RPBE has no dispersion, so it binds large fragments too weakly, to the slab and to each other. A star marks what is adsorbed. Energies are electronic, with no zero-point energy unless they say so. PET-MAD ran with D3 dispersion. The slab is Ir150, with its lowest 100 atoms held, in a cell of 1.61 nm² by 27.5 Å, with a dipole correction. Its k-mesh is 2×2 shifted for structures and 3×3 shifted for energies, which are extrapolated from a Gaussian smearing of 0.2 eV. Each energy had a search for lower electronic states. rev-vdW-DF2's also tested for a magnet, and the other methods have spin only where it found one. In a bond or a structure the slab's atoms are marked (s) and the layer's (l), and z is from the slab's highest atom under the layer alone. Atoms count as bonded within 1.22 times the sum of their covalent radii plus 0.1 Å, and hollows of different stacking aren't told apart. Wavenumbers are with the slab held still, so by the reduced mass the stretch of a bond to one of its atoms is too low, by up to about half where that atom is much the lighter. The layer is held still too, so the stretch of a heavy atom's bond to one of its light atoms can be several times too low. The layer's copies are spectators, and whatever the equation names is added to them. Every structure has that same count, which stay whole on the slab but are arranged anew, and its energy is taken against the layer alone, as its own search arranged it, which needn't be the lowest way. What is added can squeeze the spectators into the rest of a small cell, which can cost more than on a wide face at this coverage. Only a metal atom that is added, bare or in a complex, may bond to spectators, and not if one of its ligands is their like. Any other bond to one counts as another species, and so as another step. Whether such a layer would form, or last at a process's temperature, isn't tested here.", "the_layer_alone_in_rev-vdW-DF2": {"copies_by_their_bonds": {"C to 1 Ir (×5)": 3}}, "known_errors": ["Against 9 binding energies of H, O and small molecules on Ru, Rh and Ir, derived from measurements, the mean absolute error was 0.33 eV (29% of the mean size) in rev-vdW-DF2, 0.49 (43%) in r²SCAN+rVV10, 0.33 (29%) in optB88-vdW and 0.29 (25%) in RPBE. In rev-vdW-DF2, all of them were too strong. RPBE's error is mostly that of NH₃ and two alkanes, which it binds too weakly or not at all. In rev-vdW-DF2, 7 differences between them of over 0.2 eV (0.61 on average) were 25% off, and 100% had the right sign. So rev-vdW-DF2 missed our pass mark (0.2 eV and 25%, with differences under 50% off and 85% right in sign). Trends between faces are barely tested. No measured case had a halogen, a precursor or a large ligand, or was on Mo or a compound.", "That check is of clean faces. Among spectators only two values were checked, water's binding among O on Ru and CO's barrier to burning among O on Rh (with 0.44 of a layer, against the measured 0.5), and the mean absolute error was 0.18 eV (20% of the mean size) in rev-vdW-DF2, 0.33 (37%) in r²SCAN+rVV10, 0.18 (21%) in optB88-vdW and 0.27 (30%) in RPBE. These are too few for a pass.", "A lower arrangement may exist. A fragment that is no step's reactant has seldom had such a start.", "Of 161 random states and tops on covered faces, a search twice as long from another seed found one lower by over 0.1 eV for 29 (18%), by 1.12 eV at most, and only a higher one for 25. It found one for 1 of the 2 that had none.", "In 14 random cases with no spin in the narrower cells, VASP's r²SCAN+rVV10 gave the saddles' heights over their two ends within 0.008 eV of this program's on average (1.0% of their mean size), and 0.04 eV at worst."], "search": "The learned potential PET-MAD relaxed 73 starts, and then 32 changes to the lowest. Some were set aside, as it bonded to a spectator (4 starts). Another learned potential relaxed the lowest again. DFT relaxed 4 of the proposed structures.", "reaction": "0.5 H2(g) → H*", "its_energy_eV": {"covered": {"rev-vdW-DF2": -0.52, "r²SCAN+rVV10": -0.64, "optB88-vdW": -0.49, "RPBE": -0.35, "range": "0.29 eV, 58% of their mean size (0.15 eV without RPBE)", "signs": "agree"}, "clean": {"rev-vdW-DF2": -0.5, "r²SCAN+rVV10": -0.62, "optB88-vdW": -0.47, "RPBE": -0.37}}, "rise_from_the_clean_face_eV": {"rev-vdW-DF2": -0.02, "r²SCAN+rVV10": -0.02, "optB88-vdW": -0.02, "RPBE": 0.02, "range": "0.04 eV, of values near zero (0.00 eV without RPBE)", "signs": "too near zero to tell"}, "in_rev-vdW-DF2": {"bonded": "H to 1 Ir", "bonded_on_the_clean_face": "H to 1 Ir", "bonds_to_the_slab_Å": {"H1–Ir(s)": [1.61]}, "bader_charge_e": -0.11, "work_function_eV": {"the_layer_alone": 4.04, "with_it": 4.05}, "wavenumbers_cm-1": "468 476 2084", "to_the_nearest_spectators_Å": ["H1–H(l) 2.66", "H1–H(l) 2.66", "H1–H(l) 2.66"], "structure_Å": "H1 0.00 0.00 1.49; Ir(s) 0.00 0.00 -0.12; H(l) -2.44 -0.18 2.54; H(l) 1.37 -2.02 2.54; H(l) 1.06 2.20 2.54"}, "notes": ["Some of the clean face's values are from a cell of another width."], "run_times": ["a search for a fragment's layers with the learned potential PET-MAD (230 atoms): 4,885 s on 16 vCPUs (AMD EPYC).", "anneals by molecular dynamics, and relaxations with a learned potential, and not DFT (180 atoms): 146 s on one shared H100.", "relaxations with a learned potential, and not DFT, 2 runs (180 to 181 atoms): 1 to 2 s each on one shared H100.", "rev-vdW-DF2 relaxation of a slab in our DFT code, 8 runs (180 to 181 atoms): 239 to 519 s each on 16 vCPUs (AMD EPYC, Intel Xeon).", "a run of our DFT code that needed more memory, 3 runs (180 to 181 atoms): 285 to 474 s each on 16 vCPUs (AMD EPYC, Intel Xeon).", "rev-vdW-DF2 single point on a slab in our DFT code, with a search for lower electronic states, 3 runs (180 to 181 atoms): 647 to 957 s each on 32 vCPUs (AMD EPYC, Intel Xeon).", "a search for a fragment's poses with the learned potential PET-MAD (151 atoms): 114 s on 16 vCPUs (AMD EPYC).", "a search for a fragment's poses among spectators with the learned potential PET-MAD (181 atoms): 372 s on 16 vCPUs (Intel Xeon).", "r²SCAN+rVV10 single point on a slab in our DFT code, with a search for lower electronic states, 2 runs (180 to 181 atoms): 602 to 1,218 s each on 16 vCPUs (AMD EPYC, Intel Xeon).", "optB88-vdW single point on a slab in our DFT code, with a search for lower electronic states, 2 runs (180 to 181 atoms): 222 to 444 s each on 16 vCPUs (AMD EPYC, Intel Xeon).", "RPBE single point on a slab in our DFT code, with a search for lower electronic states, 2 runs (180 to 181 atoms): 215 to 559 s each on 16 vCPUs (AMD EPYC, Intel Xeon).", "rev-vdW-DF2 single point on a slab in our DFT code, with a search for lower electronic states (180 atoms): 213 s on 16 vCPUs (Intel Xeon).", "rev-vdW-DF2 force constants of an adsorbate by finite differences in our DFT code (181 atoms): 434 s on 16 vCPUs (AMD EPYC)."]}